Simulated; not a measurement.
{"formula": "Rb2Be(SO4)2·2H2O", "space_group": "P2_1/c", "property": "orbital make-up of the electronic states", "method": {"name": "r²SCAN, with Löwdin's projections of the states", "program": "our DFT code", "known_error": "In our tests on 61 crystals, our DFT code and VASP agreed within 0.05 eV on a centre and 1 point on a share nine times in ten, but another choice of orbitals often changes a share by 10 to 60% of itself, and typically moves a centre by 0.1 eV, or by 0.3 for an early metal's d and 0.7 for a metal's p."}, "notes": ["Our DFT code projects the states on free atoms' orbitals, made orthogonal by Löwdin's method, and our own script averages over energy, so counts and shares are approximate.", "A shell's centre is the mean energy of the middle 80% of its filled states, over all its element's atoms, and its marks are the means around their 10% and 90% points. Its count includes its share of the bonds, so a formally empty shell has one too.", "What a shell has below the lowest energy that is counted, as in the 2s bands of N, O and F, is left out, so its count can be short.", "Energies are from the valence-band top, and states are counted down to −12 eV, or −17 for Rb 4p. A shell may have gaps between its marks, so its centre is a mean and needn't be a level. Weight in a distant band can pull a mark far out, and the centre too.", "The shares of the highest filled and the lowest empty state are means over any states that are degenerate with them. Those within 0.3 eV can differ, since a flatter band nearby can outweigh that state.", "These states are calculated without spin–orbit coupling, which would split Rb 4p.", "The remaining notes are on the crystal's structure and ground state.", "The gap in r²SCAN is typically 20 to 30% too narrow, by our tests."], "caution": "Some of these results are doubtful; see the notes after them.", "values": {"filled_shells": {"Rb 4p": {"electrons_per_atom": 6.0, "centre_eV": -8.24, "lower_mark_eV": -8.7, "upper_mark_eV": -7.5}, "H 1s": {"electrons_per_atom": 0.4, "centre_eV": -7.61, "lower_mark_eV": -9.0, "upper_mark_eV": -5.1}, "S 3p": {"electrons_per_atom": 1.2, "centre_eV": -5.94, "lower_mark_eV": -7.6, "upper_mark_eV": -3.8}, "O 2p": {"electrons_per_atom": 4.9, "centre_eV": -3.12, "lower_mark_eV": -7.4, "upper_mark_eV": -0.4}}, "shares_within_0.3_eV_of_the_valence_band_top_percent": {"O 2p": 98, "the rest": 1}, "shares_within_0.3_eV_of_the_conduction_band_bottom_percent": {"H 1s": 12, "O 2p": 3, "the rest": 85}, "shares_of_the_highest_filled_state_percent": {"O 2p": 98, "the rest": 1}, "shares_of_the_lowest_empty_state_percent": {"H 1s": 12, "O 2p": 2, "the rest": 86}}, "structure": {"cell": {"a": 11.373, "b": 11.908, "c": 7.413, "beta": 96.95}, "sites": [["Rb", "4e", 0.0923, 0.2378, 0.4854], ["Rb", "4e", 0.3921, 0.1026, 0.8434], ["Be", "4e", 0.2298, 0.5805, 0.9247], ["H", "4e", 0.0867, 0.5182, 0.7083], ["H", "4e", 0.1826, 0.5875, 0.6139], ["H", "4e", 0.2914, 0.7367, 0.4049], ["H", "4e", 0.4039, 0.6796, 0.9653], ["S", "4e", 0.1274, 0.5551, 0.2603], ["S", "4e", 0.3662, 0.1064, 0.3462], ["O", "4e", 0.0099, 0.5904, 0.3059], ["O", "4e", 0.137, 0.0672, 0.7597], ["O", "4e", 0.1382, 0.6019, 0.0739], ["O", "4e", 0.1459, 0.5794, 0.727], ["O", "4e", 0.2223, 0.6045, 0.3916], ["O", "4e", 0.2764, 0.1811, 0.2502], ["O", "4e", 0.3037, 0.0316, 0.472], ["O", "4e", 0.32, 0.6855, 0.9117], ["O", "4e", 0.4225, 0.0361, 0.2203], ["O", "4e", 0.4525, 0.1728, 0.4672]], "relaxed_in": "r²SCAN", "starting_structure": "a calculated one from the Materials Project"}, "ground_state": {"method": "r²SCAN", "program": "our DFT code", "energy_above_hull_meV_per_atom": 0, "magnetic_order": "none"}, "notes_on_the_results": {"notes": ["The highest energy at which Rb 4p holds most of the states is −7.90 eV, with no empty range between that and the next filled states.", "The rest of the states lies in shells that aren't named, such as most elements' outer s, or in no orbital, as between the atoms. At the conduction-band bottom it is so large that the named shells are a poor description. Most metals' empty p shells aren't projected on, so their neighbours' counts and shares take in part of that weight."]}, "run_times": {"this_property": ["Our DFT code, r²SCAN single point with density of states (76 atoms, 36 k-points, 200-point k-mesh for the density of states): 3.5 min on 16 vCPUs (AMD EPYC)."]}}